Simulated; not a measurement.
{"formula": "C13H15N5O2S", "space_group": "P-1", "property": "orbital make-up of the electronic states", "method": {"name": "r²SCAN+rVV10, with Löwdin's projections of the states", "program": "our DFT code", "known_error": "In our tests on 61 crystals, our DFT code and VASP agreed within 0.05 eV on a centre and 1 point on a share nine times in ten, but another choice of orbitals often changes a share by 10 to 60% of itself, and typically moves a centre by 0.1 eV, or by 0.3 for an early metal's d and 0.7 for a metal's p."}, "notes": ["Our DFT code projects the states on free atoms' orbitals, made orthogonal by Löwdin's method, and our own script averages over energy, so counts and shares are approximate.", "A shell's centre is the mean energy of the middle 80% of its filled states, over all its element's atoms, and its marks are the means around their 10% and 90% points. Its count includes its share of the bonds, so a formally empty shell has one too.", "Energies are from the valence-band top, and states are counted down to −12 eV. A shell may have gaps between its marks, so its centre is a mean and needn't be a level. Weight in a distant band can pull a mark far out, and the centre too.", "The shares of the highest filled and the lowest empty state are means over any states that are degenerate with them. Those within 0.3 eV can differ, since a flatter band nearby can outweigh that state.", "The rest of the states lies in shells that aren't named, such as most elements' outer s, or in no orbital, as between the atoms.", "The remaining notes are on the crystal's structure and ground state.", "In a crystal of molecules, the gap in r²SCAN+rVV10 was typically 35 to 45% narrower than by G₀W₀ in our tests."], "caution": "Some of these results are doubtful; see the notes after them.", "values": {"filled_shells": {"C 2p": {"electrons_per_atom": 2.6, "centre_eV": -5.03, "lower_mark_eV": -9.3, "upper_mark_eV": -1.5}, "H 1s": {"electrons_per_atom": 0.6, "centre_eV": -5.79, "lower_mark_eV": -10.2, "upper_mark_eV": -2.9}, "O 2p": {"electrons_per_atom": 4.5, "centre_eV": -4.57, "lower_mark_eV": -8.7, "upper_mark_eV": -2.1}, "N 2p": {"electrons_per_atom": 3.5, "centre_eV": -5.23, "lower_mark_eV": -10.3, "upper_mark_eV": -1.1}, "S 3p": {"electrons_per_atom": 4.3, "centre_eV": -1.46, "lower_mark_eV": -4.9, "upper_mark_eV": -0.4}}, "shares_within_0.3_eV_of_the_valence_band_top_percent": {"C 2p": 48, "N 2p": 37, "S 3p": 12, "H 1s": 2, "the rest": 1}, "shares_within_0.3_eV_of_the_conduction_band_bottom_percent": {"C 2p": 49, "N 2p": 20, "S 3p": 16, "O 2p": 8, "H 1s": 1, "the rest": 5}, "shares_of_the_highest_filled_state_percent": {"C 2p": 45, "N 2p": 41, "S 3p": 11, "H 1s": 2, "the rest": 1}, "shares_of_the_lowest_empty_state_percent": {"C 2p": 49, "N 2p": 23, "S 3p": 15, "O 2p": 7, "H 1s": 1, "the rest": 6}}, "structure": {"cell": {"a": 6.741, "b": 8.66, "c": 12.152, "alpha": 90.67, "beta": 100.37, "gamma": 101.92}, "sites": [["C", "2i", 0.0059, 0.2364, 0.1467], ["C", "2i", 0.1523, 0.1808, 0.5738], ["C", "2i", 0.1615, 0.5787, 0.3657], ["C", "2i", 0.2171, 0.636, 0.8295], ["C", "2i", 0.2675, 0.0965, 0.1039], ["C", "2i", 0.3226, 0.5228, 0.315], ["C", "2i", 0.3287, 0.0971, 0.5861], ["C", "2i", 0.3648, 0.5739, 0.2115], ["C", "2i", 0.3733, 0.5803, 0.7806], ["C", "2i", 0.4142, 0.6322, 0.6769], ["C", "2i", 0.4385, 0.98, 0.2691], ["C", "2i", 0.435, 0.418, 0.3694], ["C", "2i", 0.4867, 0.4772, 0.8363], ["H", "2i", 0.0268, 0.1161, 0.6116], ["H", "2i", 0.0734, 0.3634, 0.0033], ["H", "2i", 0.0589, 0.6286, 0.3029], ["H", "2i", 0.0682, 0.4824, 0.4032], ["H", "2i", 0.0931, 0.19, 0.4847], ["H", "2i", 0.1611, 0.0988, 0.248], ["H", "2i", 0.2032, 0.2997, 0.6132], ["H", "2i", 0.2311, 0.6708, 0.4319], ["H", "2i", 0.2767, 0.6525, 0.166], ["H", "2i", 0.2851, 0.9797, 0.5442], ["H", "2i", 0.3276, 0.7134, 0.634], ["H", "2i", 0.4026, 0.3752, 0.4492], ["H", "2i", 0.4602, 0.1631, 0.5538], ["H", "2i", 0.4592, 0.4372, 0.9173], ["H", "2i", 0.5038, 0.9797, 0.1103], ["O", "2i", 0.3299, 0.0037, 0.3354], ["O", "2i", 0.3934, 0.0782, 0.705], ["N", "2i", 0.0165, 0.6672, 0.9381], ["N", "2i", 0.1196, 0.7491, 0.7835], ["N", "2i", 0.1442, 0.1399, 0.1687], ["N", "2i", 0.1571, 0.5809, 0.9226], ["N", "2i", 0.4033, 0.0097, 0.1567], ["S", "2i", 0.2674, 0.1404, 0.9707]], "relaxed_in": "r²SCAN+rVV10", "starting_structure": "a measured one from the Crystallography Open Database"}, "ground_state": {"method": "r²SCAN+rVV10", "program": "our DFT code", "energy_above_hull_meV_per_atom": 183, "magnetic_order": "none"}, "notes_on_the_results": {"notes": ["What a shell has below the lowest energy that is counted, as in the 2s bands of N, O and F, is left out, so its count can be short. That limit may run through a band here, so the marks and centres of H 1s and N 2p may depend on it."]}, "run_times": {"this_property": ["Our DFT code, r²SCAN+rVV10 single point with density of states (72 atoms, 36 k-points, 315-point k-mesh for the density of states): 4.5 min on 16 vCPUs (Intel Xeon)."]}}